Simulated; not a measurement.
{"formula": "C18H13AuFP", "space_group": "P-1", "property": "relaxed structure and formation energy", "method": {"name": "r²SCAN+rVV10", "program": "dft", "known_error": "On molecular and organic crystals with hydrogen in our tests, none with a Hubbard U, it put 14 formation energies 0.1 eV per atom below their measured enthalpies, and made volumes 5% too small, on average. Its competing phases and elements may have used any of our builds. Put on one zero, their energies agreed within 0.13 meV per atom in nine of ten, but about one magnetic run in fifty ended in another state."}, "notes": ["The values with spin–orbit coupling rest on a further run, with no atom moved. All the others leave it out.", "The hull is built from a list of measured and predicted phases of these elements, in the same method. Most of those were relaxed by a learned potential and then loosely by DFT, which in a few left the potential's cell as it was.", "In our tests the cohesive energies of 22 transition metals missed by 0.4 eV per atom on average, and a compound carries its elements' errors in proportion.", "The formation energy leaves out zero-point energy, which matters with so much hydrogen.", "The cohesive energy is relative to free atoms, and not to free molecules.", "An organic compound can lie far above the hull and still keep, since its bonds change only over high barriers.", "The groups are judged by their atoms' distances, and leave out bonds to metals.", "A label such as C1 counts that element's sites, in the structure's order.", "Our list of phases has no other structure of this formula, so none was compared.", "In a crystal of molecules, the gap in r²SCAN+rVV10 was typically 35 to 45% narrower than by G₀W₀ in our tests."], "caution": "Some of these results are doubtful; see the notes after them.", "structure": {"cell": {"a": 9.147, "b": 9.649, "c": 10.041, "alpha": 87.78, "beta": 79.12, "gamma": 55.77}, "sites": [["Au", "2i", 0.1457, 0.3788, 0.0653], ["C", "2i", 0.0473, 0.3394, 0.3636], ["C", "2i", 0.0186, 0.5701, 0.7465], ["C", "2i", 0.0577, 0.6552, 0.5151], ["C", "2i", 0.122, 0.8116, 0.1807], ["C", "2i", 0.1389, 0.9421, 0.206], ["C", "2i", 0.2085, 0.4588, 0.7236], ["C", "2i", 0.2442, 0.5486, 0.4989], ["C", "2i", 0.3269, 0.0938, 0.6481], ["C", "2i", 0.3367, 0.118, 0.7814], ["C", "2i", 0.3348, 0.9529, 0.6082], ["C", "2i", 0.2751, 0.6471, 0.1545], ["C", "2i", 0.3583, -0.0021, 0.8727], ["C", "2i", 0.3552, 0.8342, 0.6999], ["C", "2i", 0.3688, 0.8561, 0.8321], ["C", "2i", 0.3198, 0.4488, 0.6022], ["C", "2i", 0.3085, 0.9091, 0.2035], ["C", "2i", 0.4445, 0.614, 0.1503], ["C", "2i", 0.4623, 0.7451, 0.1742], ["P", "2i", 0.3108, 0.3058, 0.8458], ["H", "2i", -0.0051, 0.732, 0.4352], ["H", "2i", -0.0097, 0.8373, 0.1813], ["H", "2i", 0.0204, 0.0704, 0.227], ["H", "2i", 0.2616, 0.5445, 0.1368], ["H", "2i", 0.3229, 0.9376, 0.5051], ["H", "2i", 0.31, 0.1853, 0.5757], ["H", "2i", 0.3623, 0.0178, 0.9771], ["H", "2i", 0.3581, 0.726, 0.6688], ["H", "2i", 0.3838, 0.7657, 0.9054], ["H", "2i", 0.3292, 0.5412, 0.4045], ["H", "2i", 0.3207, 1.0115, 0.2228], ["H", "2i", 0.4652, 0.3619, 0.5881], ["H", "2i", 0.436, 0.5137, 0.8722], ["F", "2i", 0.2294, 0.2362, 0.3529]], "relaxed_in": "r²SCAN+rVV10", "before_relaxation": {"source": "a measured one from the Crystallography Open Database", "space_group": "P-1", "cell": {"a": 9.011, "b": 9.521, "c": 10.084, "alpha": 89.73, "beta": 78.81, "gamma": 63.11}, "sites": [["Au", "2i", 0.1241, 0.378, 0.0612], ["C", "2i", 0.016, 0.3486, 0.3598], ["C", "2i", 0.0339, 0.5629, 0.7486], ["C", "2i", 0.089, 0.6345, 0.5152], ["C", "2i", 0.1601, 0.7935, 0.1889], ["C", "2i", 0.1928, 0.919, 0.2147], ["C", "2i", 0.2054, 0.4452, 0.7206], ["C", "2i", 0.2583, 0.5204, 0.4928], ["C", "2i", 0.2933, 0.0875, 0.6437], ["C", "2i", 0.2928, 0.1208, 0.7782], ["C", "2i", 0.2929, 0.9475, 0.6038], ["C", "2i", 0.2935, 0.6411, 0.1577], ["C", "2i", 0.2952, 0.0108, 0.8717], ["C", "2i", 0.2965, 0.8388, 0.6968], ["C", "2i", 0.2978, 0.8706, 0.8303], ["C", "2i", 0.317, 0.4248, 0.5943], ["C", "2i", 0.3602, 0.8923, 0.2082], ["C", "2i", 0.4605, 0.6132, 0.1501], ["C", "2i", 0.4939, 0.7396, 0.1754], ["P", "2i", 0.2843, 0.3032, 0.843], ["H", "2i", 0.0462, 0.6996, 0.4461], ["H", "2i", 0.0465, 0.8119, 0.1925], ["H", "2i", 0.1013, 0.0231, 0.2368], ["H", "2i", 0.2705, 0.5554, 0.1416], ["H", "2i", 0.2903, 0.9265, 0.5126], ["H", "2i", 0.2938, 0.1602, 0.579], ["H", "2i", 0.2951, 0.0322, 0.9636], ["H", "2i", 0.298, 0.7429, 0.669], ["H", "2i", 0.3005, 0.7961, 0.894], ["H", "2i", 0.3334, 0.508, 0.4083], ["H", "2i", 0.3826, 0.978, 0.2261], ["H", "2i", 0.4323, 0.3455, 0.579], ["H", "2i", 0.4485, 0.4911, 0.8722], ["F", "2i", 0.1822, 0.2361, 0.3428]]}}, "values": {"formation_energy_eV_per_atom": -0.012, "energy_above_hull_meV_per_atom": 217, "cohesive_energy_eV_per_atom": 5.23, "band_gap_eV": 3.09, "gap_is_direct": false, "least_direct_gap_eV": 3.14, "density_g_per_cm3": 2.21, "volume_Å3_per_atom": 10.54, "magnetic_order": "none", "formation_energy_with_spin_orbit_eV_per_atom": -0.011, "band_gap_with_spin_orbit_eV": 3.0, "least_direct_gap_with_spin_orbit_eV": 3.04, "covalent_groups_of_non_metals_per_formula_unit": {"C18H13FP": 1}, "dimensions_of_bonding": 0, "is_polar": false, "nearest_neighbours_Å": {"C–H": 1.08, "C–F": 1.36, "C–C": 1.38, "C–P": 1.81, "Au–C": 2.06}, "neighbours": {"Au": "1 C at 2.06 Å, 1 P at 2.30 Å (C–Au–P 172°) and 1 Au at 2.89 Å [2 more C at 3.03 to 3.07 Å]", "C1": "1 F at 1.36 Å and 2 C at 1.38 and 1.39 Å", "C2": "2 C at 1.39 and 1.41 Å (114° apart) and 1 Au at 2.06 Å", "C3, C4, C5, C7, C8, C10, C11, C12, C13, C14, C15, C16 and C17": "1 H at 1.08 to 1.09 Å and 2 C at 1.38 to 1.40 Å (C–C–C 118 to 121°)", "C6, C9 and C18": "2 C at 1.39 to 1.41 Å (119 to 122° apart) and 1 P at 1.81 to 1.82 Å", "P": "3 C (1 at 1.81 and 2 at 1.82 Å) and 1 Au at 2.30 Å", "H1, H2, H3, H4, H5, H6, H7, H8, H9, H10, H11, H12 and H13": "1 C at 1.08 to 1.09 Å", "F": "1 C at 1.36 Å"}, "lowest_mixture_of_other_formulas": [{"formula": "CH4", "space_group": "I-43m", "share_of_atoms": 0.478, "formation_energy_eV_per_atom": -0.258, "structure_is_from": "the Materials Project"}, {"formula": "C", "share_of_atoms": 0.434}, {"formula": "Au2P3", "space_group": "C2/m", "share_of_atoms": 0.039, "formation_energy_eV_per_atom": -0.143, "structure_is_from": "the Materials Project"}, {"formula": "PF5", "space_group": "P6_3/mmc", "share_of_atoms": 0.035, "formation_energy_eV_per_atom": -2.827, "structure_is_from": "the Materials Project"}, {"formula": "Au", "share_of_atoms": 0.014}], "energy_above_that_mixture_meV_per_atom": 217}, "measured": ["Measured at 100 K: a = 9.011 Å, b = 9.521 Å, c = 10.084 Å, α = 89.73°, β = 78.81° and γ = 63.11° (Bennett et al., Dalton Transactions, 2009; COD 7002195). The relaxed volume is 4.8% smaller. In the measured cell, the relaxed fractional coordinates put the farthest atom 0.70 Å from its measured place."], "notes_on_the_results": {"notes": ["DFT reaches this structure both by itself and after a learned potential has taken the relaxation's first steps. No distortion of lower symmetry was looked for, except any that an order of spins or orbitals brings, so the crystal may be unstable against one.", "The crystal's relaxation moved far from the starting structure.", "The strongest bonds, judged by their lengths, form separate Au₂C₃₆P₂H₂₆F₂ groups, and the shortest contact between those is H–F at 2.21 Å. Between atoms other than H it is C–F at 3.18 Å.", "The formation energy is relative to fcc Au, graphite, black P (measured enthalpies usually start from red P or else from white P, which lies higher), H₂ molecules and F₂ molecules.", "No moments survive from a start with parallel spins.", "The band gap is indirect, from the zone-boundary point k = (0, 0, 0.5) to a point near k = (0.31, 0.63, 0.34). The least direct gap lies at a point near k = (0.32, 0.58, 0.35). Here k is in the reciprocal axes of the conventional cell."]}, "run_times": {"relaxation_and_ground_state": ["The learned potential PET-MAD, first guess at the structure, which DFT may not use (68 atoms): 36 s on 4 vCPUs (Intel Xeon).", "r²SCAN+rVV10 single point, 3 runs (68 atoms): from 10 s (12 k-points) to 17 s (18 k-points, spin-polarised) on 16 vCPUs (AMD EPYC), summing to 42 s.", "r²SCAN+rVV10 relaxation, 6 runs (68 atoms): from 11 s (18 k-points, 2 steps) to 43 s (18 k-points, 14 steps) on 16 vCPUs, summing to 2.5 min.", "r²SCAN+rVV10 single point with band energies, 3 runs (68 atoms, 18 k-points): from 13 s (bands at 30 k-points) to 24 s (bands at 66 k-points) on 16 vCPUs (AMD EPYC), summing to 54 s.", "r²SCAN+rVV10+SOC single point with band energies (68 atoms, 12 k-points, bands at 13 k-points): 37 s on 16 vCPUs (Intel Xeon).", "Together these used 79 vCPU-minutes."]}}